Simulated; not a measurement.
{"formula": "MgSb2O4", "space_group": "P4_2/mbc", "property": "point defect", "of": {"defect": "O vacancy", "site": ["O", "8h", 0.1341, 0.4002, 0]}, "method": {"name": "DD-RSH-CAM supercell at one k-point, with the atoms held where r²SCAN left them after a search in PBEsol, and corrected for its size", "program": "VASP 6.6.1, with our DFT code for the band gap and the permittivities, and pydefect 0.10.1 for the correction", "known_error": "Seven anion vacancies' levels were 0.2 eV from measured ones on average."}, "notes": ["In our tests on nine oxides of Zn, Cd or main-group metals, DD-RSH-CAM's gap was always wider than the measured one, by 0.7 eV on average. So this gap may be too wide, and levels may lie nearer one edge or both than is given.", "The remaining notes are on the crystal's structure and ground state.", "The gap in r²SCAN is typically 20 to 30% too narrow, by our tests."], "caution": "Some of these results are doubtful; see the notes after them.", "values": {"host_band_gap_eV": 4.26, "stable_charges": [2, 0], "further_charges_may_be_stable": true, "transition_levels": [{"charges": "+2/0", "above_valence_band_eV": 2.56, "below_conduction_band_eV": 1.7}]}, "structure": {"cell": {"a": 8.506, "c": 5.957}, "sites": [["Mg", "4d", 0, 0.5, 0.25], ["Sb", "8h", 0.1651, 0.1751, 0], ["O", "8g", 0.1773, 0.6773, 0.25], ["O", "8h", 0.1341, 0.4002, 0]], "relaxed_in": "r²SCAN", "starting_structure": "a calculated one from the Materials Project"}, "ground_state": {"method": "r²SCAN", "program": "our DFT code", "energy_above_hull_meV_per_atom": 0, "magnetic_order": "none"}, "notes_on_the_results": {"notes": ["Charges from +2 to 0 were calculated, in a supercell of 56 atoms whose images lie 10.4 Å apart. There, at one mean-value k-point, away from Γ, VASP relaxed seven defect structures with PBEsol, and then, with r²SCAN, the best at each charge that the defect held. A relaxation stops, often at its first step in the second functional, once it is predicted to gain under 4 meV more in the first or 8 meV in the second, and that gain is counted. One that runs out of steps may have up to 50 meV left. The size correction (after Kumagai and Oba) uses a static permittivity of 8.3 to 10.5 by axis. Of two sites it is on the one that is lowest at a charge of +2, by 0.52 eV in PBEsol. Its other charges were started only there, and on another site its levels may differ.", "VASP then ran DD-RSH-CAM on three of the defect's structures and on the perfect cell, with the atoms held. Those are the states that were stable in r²SCAN or might become so, and the hybrid hasn't tested any other charge. The valence-band top is the perfect cell's highest level, moved by r²SCAN's step from its k-point to the true top, and the gap of 4.3 eV is DD-RSH-CAM's by our DFT code. These values leave out spin–orbit coupling, which narrows the ground state's gap by 0.02 eV. DD-RSH-CAM's share of exact exchange falls from 100% at short range to 24% at long range, which is the inverse of the crystal's electronic permittivity, and is half way between at 0.4 Å.", "As the Fermi level rises through the gap, the defect's charge seems to go from +2 to 0. (+2/0) lies 2.56 eV above the valence-band top and 1.70 eV below the conduction-band bottom. It takes more than one electron at once, but there the charge +1 lies 0.06 eV higher, so near that a negative U isn't shown. No negative state was found to be stable in the gap.", "Counting from the valence-band top, the study from r²SCAN's energies, in HSE06's gap of 3.4 eV, has (+2/+1) at 1.90 eV; (+1/0) at 1.90 eV. That puts (+2/+1) 1.52 eV and (+1/0) 1.52 eV below HSE06's conduction-band bottom.", "At a charge of +2, its nearest Sb (at first 1.93 Å away) moves about 0.8 Å outwards, and its 2 nearest Mg (at first 2.06 Å away) move about 0.2 Å outwards. At a charge of 0, its nearest Sb (at first 1.93 Å away) moves about 0.3 Å inwards, and its 2 nearest Mg (at first 2.06 Å away) move about 0.1 Å outwards.", "At a charge of 0, DD-RSH-CAM leaves a force of 1.5 eV/Å, net of any in the perfect cell, on an atom, so that state might gain up to some tenths of an eV by relaxing.", "No run was made at a negative charge, since the search stops where PBEsol shows no level of the defect's own for more electrons, so such a state isn't ruled out.", "The study in r²SCAN has these doubts, which the hybrid hasn't tested. A separate search, for the crystal's neutral vacancies, which our DFT code relaxed from a learned potential's guesses, found this defect lower, with a formation energy at the valence-band top of 1.45 eV at a charge of 0, though perhaps on another site. So a stable charge or a level may be missing or wrong here."]}, "run_times": {"this_property": ["Our DFT code, r²SCAN DFPT permittivity and Born charges with their ground state (28 atoms, 54 k-points, further k-points of its own for the field's response): 85 s on 4 vCPUs (Intel Xeon 6975P-C).", "Our DFT code, RPA@r²SCAN dielectric matrix at one q-point with its ground state (28 atoms, 2 k-points, 1,798 empty bands, 150 eV screening cutoff): 65 s on 16 vCPUs (AMD EPYC).", "Our DFT code, DD-RSH-CAM single point (28 atoms, 36 k-points): 2.4 min on 16 vCPUs (AMD EPYC).", "Our DFT code, r²SCAN single point (28 atoms, 24 k-points): 15 s on 4 vCPUs (Intel Xeon Platinum 8175M).", "Our DFT code, HSE06 single point (28 atoms, 36 k-points): 1.9 min on 16 vCPUs (AMD EPYC).", "Our DFT code, r²SCAN single point with band energies (28 atoms, 54 k-points, bands at 4 k-points): 14 s on 4 vCPUs (Intel Xeon 6975P-C).", "Our DFT code, r²SCAN DFPT Γ-point phonons, permittivity and Born charges with their ground state (28 atoms, 54 k-points, further k-points of its own for the field's response): 5.7 min on 4 vCPUs (AMD EPYC 9R45).", "pydefect, finite-size charge corrections, 9 runs: 2 to 3 s each on 4 vCPUs, summing to 22 s.", "Its runs, timed or not, include those on the perfect crystal, and the semilocal search for the defect's structures."]}}